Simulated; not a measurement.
{"formula": "Ag2FeSiS4", "space_group": "Pc", "property": "band gap and magnetic moments under pressure", "method": {"name": "r²SCAN, from cells of slightly less and more volume with the shape and atoms relaxed, at 0 K", "program": "dft", "known_error": "In our tests of r²SCAN on nine mostly stiff crystals without moments, the gap's dE/d ln V was on average 1.0 eV from the measured one and its dE/dP 7 meV per GPa, though a soft crystal's error per GPa can be many times that, and those tests say nothing of a magnet's slopes."}, "notes": ["The remaining notes are on the crystal's structure and ground state.", "r²SCAN can choose the wrong magnetic order, or give one to a crystal that really has none."], "caution": "Some of these results are doubtful; see the notes after them.", "values": {"gap_slope_with_pressure_meV_per_GPa": -14.9, "gap_slope_with_log_volume_eV": 0.98, "least_direct_gap_slope_with_log_volume_eV": 0.78, "log_moment_slope_with_log_volume": 0.11, "hydrostatic_bulk_modulus_GPa": 65.6}, "structure": {"cell": {"a": 6.437, "b": 6.606, "c": 10.09, "beta": 129.03}, "sites": [["Ag", "2a", 0, 0.1491, 0], ["Ag", "2a", 0.2367, 0.3215, 0.7456], ["Fe", "2a", 0.7462, 0.3177, 0.2402], ["Si", "2a", 0.5014, 0.1857, 0.4941], ["S", "2a", 0.153, 0.1982, 0.4773], ["S", "2a", 0.4119, 0.3169, 0.2699], ["S", "2a", 0.6131, 0.1238, 0.0068], ["S", "2a", 0.8217, 0.3407, 0.7207]], "relaxed_in": "r²SCAN", "starting_structure": "a calculated one from the Materials Project"}, "ground_state": {"method": "r²SCAN", "program": "dft", "energy_above_hull_meV_per_atom": 6, "band_gap_eV": 0.8, "magnetic_order": "antiferromagnetic"}, "notes_on_the_results": {"notes": ["With 2% less and more volume (steps of 0.02 in ln V), and the shape and atoms relaxed, in the same magnetic order, the pressure changes by +1.37 and −1.25 GPa, which is a bulk modulus of 65.6 GPa. Each 1% of volume changes a by 0.24%, b by 0.38% and c by 0.35%, and the angles too.", "The r²SCAN gap changes by −20 meV when squeezed and by +19 meV when stretched, so dE/d ln V is 0.98 eV and dE/dP is −14.9 meV per GPa.", "The least direct gap changes by −16 meV when squeezed and by +15 meV when stretched, so its dE/d ln V is 0.78 eV and its dE/dP is −11.9 meV per GPa.", "The integral of the spin density's size, which is 0.49 μB per atom, changes by −0.22% when squeezed and by +0.20% when stretched, so d ln m/d ln V is 0.11.", "A slope of under 1 eV in the volume is within the method's error, so even its sign is unsure.", "The remaining notes are on the crystal's structure and ground state.", "Without a U, the gap in r²SCAN of a compound with moments on an open d shell can be several times too narrow."]}, "run_times": {"this_property": ["r²SCAN relaxation in a fixed cell, 7 runs (32 atoms, 54 k-points, spin-polarised): from 66 s (2 steps) to 4.8 min (4 steps) on 16 vCPUs, summing to 15 min.", "r²SCAN single point with band energies, 3 runs (32 atoms, 54 k-points, bands at 30 k-points, spin-polarised): 45 to 68 s each on 16 vCPUs (AMD EPYC), summing to 3.0 min.", "Together these used 4.8 vCPU-hours."]}}